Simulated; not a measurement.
{"formula": "La4RhSn", "space_group": "P2_1/m", "property": "electric field gradients and quadrupole couplings", "method": {"name": "r²SCAN", "program": "dft", "known_error": "These runs use the DFT code's usual PAW data, as the ground state did."}, "notes": ["The gradients are for atoms at rest. Vzz is the tensor's principal value of largest size. A coupling is the size of eQVzz/h, for the isotope's tabulated quadrupole moment Q (Stone, IAEA, INDC(NDS)-0833, 2021). A site's number counts its element's sites in the structure's order.", "Spin–orbit coupling is left out, which can move the gradients at and beside Sn. In our tests it moved some heavy elements' by next to nothing, and Bi's in Bi₂Se₃ by over half.", "The gradients are those of the magnetic state, whose order, uneven filling of the orbitals or slight distortion can give a site a gradient or an asymmetry that the structure's symmetry forbids. Where it makes a site's atoms differ, the largest is given. An NQR line leaves out the hyperfine field of that order, which would split it."], "caution": "Some of these results are doubtful; see the notes after them.", "values": {"sites": {"La1": {"Vzz_1e21_V_per_m2": -10.4, "asymmetry": 0.73, "Vzz_axis": "at 40° to its shortest bond (to Rh)", "isotope": "139La", "quadrupole_coupling_size_MHz": 51.9, "highest_NQR_line_MHz": 10.5}, "La2": {"Vzz_1e21_V_per_m2": 4.8, "asymmetry": 0.76, "Vzz_axis": "at 47° to its shortest bond (to Rh)", "isotope": "139La", "quadrupole_coupling_size_MHz": 23.9, "highest_NQR_line_MHz": 4.81}, "La3": {"Vzz_1e21_V_per_m2": 13.0, "asymmetry": 0.96, "Vzz_axis": "towards a neighbouring Rh", "isotope": "139La", "quadrupole_coupling_size_MHz": 64.6, "highest_NQR_line_MHz": 12.5}, "Rh": {"Vzz_1e21_V_per_m2": 9.1, "asymmetry": 0.42}, "Sn": {"Vzz_1e21_V_per_m2": -7.97, "asymmetry": 0.71}}}, "structure": {"cell": {"a": 6.432, "b": 7.209, "c": 8.431, "beta": 95.82}, "sites": [["La", "2e", 0.0977, 0.25, 0.0632], ["La", "2e", 0.8408, 0.25, 0.6231], ["La", "4f", 0.3961, 0.5044, 0.7778], ["Rh", "2e", 0.6695, 0.25, 0.9383], ["Sn", "2e", 0.2843, 0.25, 0.4425]], "relaxed_in": "r²SCAN", "starting_structure": "a calculated one from the Alexandria database"}, "ground_state": {"method": "r²SCAN", "program": "dft", "energy_above_hull_meV_per_atom": 66, "magnetic_order": "antiferromagnetic"}, "notes_on_the_results": {"notes": ["At Rh and Sn, a coarser mesh of k-points may change the gradient by up to a quarter, or by 0.04 × 10²¹ V/m² where it is small.", "Where the asymmetry is near 1, Vzz's sign and axis say little.", "The remaining notes are on the crystal's structure and ground state.", "DFT often gives a metal weak moments that the real one lacks, so this one's may not be real."]}, "run_times": {"this_property": ["r²SCAN single point with electric field gradients (12 atoms, 480 k-points, spin-polarised): 8.7 min on 16 vCPUs (Intel Xeon).", "r²SCAN single point with electric field gradients on a coarser k-mesh as a check (12 atoms, 240 k-points, spin-polarised): 5.9 min on 16 vCPUs (Intel Xeon).", "Together these used 3.9 vCPU-hours."]}}